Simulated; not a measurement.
{"material": "amorphous Al₂SiO₅", "defect": "F in place of O", "method": "These results are calculated by density functional theory, in the hybrid HSE06 unless a key names another functional. The film is modelled by 6 periodic cells, with no surface, which were chosen from 8 for a low energy, a wide gap and few dangling bonds. First the learned potential PET-MAD-S 1.6 quenched them from the melt at about 70 K/ps, with springs to keep hot anions from pairing. r²SCAN then aged each by keeping whichever of over 100 local disturbances lowered it, and r²SCAN+rVV10 relaxed it to zero stress. Plain r²SCAN then relaxed its atoms once more. Each site is a random O atom of a cell. The film only relaxes about the defect, and isn't melted or annealed with it, so an impurity that was there during growth may be bonded otherwise. Our plane-wave PAW DFT code relaxed each charge at fixed volume and spin, first in r²SCAN (500 eV) from distorted starts and from the neighbouring charges' structures, and then in HSE06 (450 eV) from the best of those, at the k-point (¼, ¼, ¼), with Γ too for the band edges. Spin–orbit coupling and zero-point motion are left out. Charged cells have Kumagai and Oba's correction, and vertical levels that of Gake et al., both in our own code, with the film's dielectric constants from perturbation theory in r²SCAN, at Γ in one to three of its cells.", "known_error": "In our tests, mostly on vacancies, H and main-group guests in oxides and nitrides, a site's thermodynamic level in HSE06 moved by 0.05 eV in VASP at the same structures (root mean square), by 0.2 in a cell four times as large, and by 0.2 with 60% more starts, which moved a mean of six sites by 0.1. Most hardly moved, and a few by 1 eV or more. Those starts moved HSE06's vertical levels by 0.4 eV, and formation energies in both HSE06 and r²SCAN by 0.2, apart from two sites in Si₃N₄. Where we compared them, HSE06's gaps of such cells lay from about 1.5 eV under measured ones (SiO₂ and AlN) to about 1 over (Nb₂O₅), so whether a level near an edge is in a real film's gap isn't settled.", "check_against_measurements": "In HSE06, eleven vertical levels in amorphous oxides were 0.9 eV from measured absorption, photoemission and detrapping energies (root mean square), which misses our bar of 0.6, though an absorption also has the attraction that these leave out. The error in a change was 1.2 eV, against 2.1 for predicting none. HSE06's thermodynamic levels in two silicate glasses failed against redox potentials in melts: under 80% of pairs were in order, and changes were worse than predicting none. A melt compensates each charge and these cells don't, and the errors follow the defect's charge, by about 1 eV for each unit.", "warnings": ["Some of these results are doubtful; see the notes after them."], "definitions": "A level is the Fermi level at which two relaxed charges are equal in energy, whatever barrier lies between them. A vertical level keeps the atoms of its first charge, and has no attraction between electron and hole. Each method's edges are its own highest filled and lowest empty levels of the same cell with nothing added. They can be tail states, and they and the film's own traps can lie on the miscoordinated atoms that a fast quench leaves. U is the level at which a charge gains an electron less that at which it loses one. It is given only at sites where every carrier is on or beside the defect, so its mean needn't be the difference of the mean levels. A carrier counts as spread if under about half of it lies in a sphere of 15 atoms' volume. So small a cell can't hold a shallow, hydrogen-like state. A state with no unpaired electron is spin-restricted. Each method has its own state of each charge, which is the lowest that it found, except that one with a spread carrier has to be 0.7 eV lower to count, and one with a carrier trapped elsewhere 0.5 eV. Charges that weren't tried can be lower, as the film itself can trap further carriers. A bond is any contact within 0.45 Å of the covalent radii's sum that no third atom bridges at over 80°. Formation energies have the Fermi level at the method's own valence edge, and exchange atoms with F₂ molecules and O₂ molecules. They leave out what the glass itself gained, where undoing the defect shows a gain. An atom's spin or share is that in its Voronoi cell.", "charges_tried": ["+1", "0", "−1"], "site": "2 of 6", "place_angstrom": [10.85, 0.31, 4.79], "bonds_of_the_O_that_was_there_in_r2scan": "Si at 1.66, Si at 1.73, Al at 2.08 Å", "the_host_cells_atoms_by_number_of_bonds_in_r2scan": {"Al": {"4": 16, "5": 11, "6": 1}, "O": {"2": 30, "3": 38, "4": 2}, "Si": {"4": 13, "5": 1}}, "structure_before_relaxing_made_from_the_r2scan_host": {"lattice_angstrom": [[11.079, -0.088, 0.298], [-0.092, 10.997, 0.283], [0.301, 0.283, 11.0]], "positions_angstrom": {"Al1": [8.32, 9.48, 2.45], "Al2": [10.05, 2.22, 4.57], "Al3": [3.9, 4.94, 5.6], "Al4": [10.62, 6.99, 7.63], "Al5": [1.14, 9.15, 8.44], "Al6": [11.02, 3.93, 8.86], "Al7": [6.73, 7.76, 1.26], "Al8": [3.5, 9.99, 9.4], "Al9": [7.45, 3.25, 11.13], "Al10": [9.58, 10.1, 8.43], "Al11": [2.56, 9.08, 6.22], "Al12": [9.04, 7.84, 9.87], "Al13": [9.25, 2.22, 7.67], "Al14": [9.83, 6.77, 1.88], "Al15": [8.51, 3.86, 2.86], "Al16": [9.54, 1.32, 1.43], "Al17": [9.08, 5.54, 4.96], "Al18": [2.67, 10.23, 3.21], "Al19": [0.98, 4.23, 3.86], "Al20": [1.66, 1.98, 1.41], "Al21": [7.14, 1.62, 5.82], "Al22": [6.53, 9.28, 9.59], "Al23": [8.64, 0.31, 10.36], "Al24": [6.57, 4.61, 5.22], "Al25": [4.54, 7.04, 9.1], "Al26": [0.09, 7.11, 4.33], "Al27": [6.05, 2.32, 2.96], "Al28": [8.04, 5.15, 8.1], "O29": [1.95, 9.27, 10.18], "O30": [0.46, 5.68, 8.0], "O31": [9.19, 2.15, 3.0], "O32": [6.58, 2.79, 4.61], "O33": [3.12, 4.11, 4.31], "O34": [7.68, 5.02, 3.88], "O35": [7.87, 5.13, 6.3], "O36": [8.77, 2.04, 11.02], "O37": [8.8, 9.84, 4.04], "O38": [9.01, 0.75, 8.56], "O39": [4.33, 9.93, 3.52], "O40": [2.69, 5.3, 6.7], "O41": [7.09, 3.27, 1.89], "O42": [9.29, 3.86, 8.23], "O43": [2.78, 7.23, 0.8], "O44": [4.39, 2.6, 2.6], "O45": [6.68, 2.18, 7.42], "O46": [2.12, 1.47, 8.75], "O47": [9.19, 9.67, 6.52], "O48": [2.08, 0.93, 2.95], "O49": [10.76, 4.17, 10.54], "O50": [5.41, 6.93, 7.6], "O51": [6.47, 0.67, 2.85], "O52": [2.1, 10.29, 4.94], "O53": [2.97, 2.56, 10.99], "O54": [4.42, 0.45, 9.49], "O55": [5.19, 3.97, 6.36], "O56": [4.92, 6.14, 10.51], "O57": [1.19, 8.13, 6.9], "O58": [0.13, 1.49, 0.96], "O59": [1.9, 1.23, 6.1], "O60": [2.02, 9.55, 1.78], "O61": [4.74, 0.02, 0.97], "O62": [0.26, 10.78, 8.01], "O63": [2.81, 6.72, 8.91], "O64": [0.75, 2.51, 4.41], "O65": [9.88, 6.75, 10.98], "O66": [11.14, 8.75, 4.73], "O67": [10.19, 6.49, 6.04], "O68": [4.82, 8.81, 9.49], "O69": [8.16, 4.76, 10.61], "O70": [8.91, 10.67, 1.36], "O71": [9.78, 6.63, 3.64], "O72": [10.52, 8.4, 8.78], "O73": [4.28, 3.05, 8.61], "O74": [5.27, 7.12, 1.75], "O75": [6.09, 2.35, 10.58], "O76": [10.08, 4.07, 4.4], "O77": [3.99, 8.23, 5.79], "O78": [9.46, 4.86, 1.74], "O79": [6.57, 9.38, 2.09], "O80": [3.86, 5.07, 1.9], "O81": [1.8, 3.55, 2.3], "O82": [0.22, 7.73, 1.23], "O83": [6.73, 8.28, 5.76], "O84": [7.4, 9.39, 8.09], "O85": [1.94, 4.03, 8.9], "O86": [8.38, 7.82, 1.85], "O87": [5.28, 6.05, 5.12], "O88": [7.28, 7.98, 10.51], "O89": [6.83, 10.92, 5.97], "O90": [6.76, 10.86, 10.44], "O91": [8.91, 6.65, 8.48], "O92": [9.09, 9.67, 10.1], "O93": [6.51, 4.49, 8.61], "O94": [1.26, 5.91, 4.01], "O95": [2.74, 9.84, 7.84], "O96": [8.93, 1.95, 5.95], "O97": [11.11, 2.34, 7.89], "Si98": [5.34, 7.43, 6.08], "Si99": [1.15, 1.21, 7.51], "Si100": [1.43, 0.9, 4.54], "Si101": [9.64, 5.13, 11.1], "Si102": [5.55, 0.85, 10.54], "Si103": [7.43, 9.55, 6.48], "Si104": [10.03, 9.82, 5.03], "Si105": [1.62, 8.35, 0.8], "Si106": [2.1, 5.53, 8.14], "Si107": [5.66, 3.39, 7.85], "Si108": [2.92, 2.74, 9.41], "Si109": [3.39, 3.83, 2.73], "Si110": [5.46, 10.49, 2.56], "Si111": [4.12, 6.33, 0.95], "F112": [10.85, 0.31, 4.79]}}, "gap_in_hse06_ev": 5.74, "gap_in_r2scan_ev": 4.62, "levels": [{"charges": "+1/0", "above_valence_edge_in_hse06_ev": 4.3, "below_conduction_edge_in_hse06_ev": 1.44, "above_valence_edge_in_r2scan_ev": 3.36, "notes_on_hse06": ["Here a carrier lies mainly on the film's atoms beyond the defect's first neighbours at charge 0, in a trap that the film has anyway or that the defect made."]}, {"charges": "0/−1", "above_valence_edge_in_hse06_ev": 3.72, "below_conduction_edge_in_hse06_ev": 2.03, "above_valence_edge_in_r2scan_ev": 2.97, "notes_on_hse06": ["Here a carrier lies mainly on the film's atoms beyond the defect's first neighbours at charge 0, in a trap that the film has anyway or that the defect made."]}, {"charges": "+1/−1", "above_valence_edge_in_hse06_ev": 4.01, "below_conduction_edge_in_hse06_ev": 1.73, "above_valence_edge_in_r2scan_ev": 3.16}], "vertical_levels": [{"from_charge": "−1", "to_charge": "0", "above_valence_edge_in_hse06_ev": 1.02, "below_conduction_edge_in_hse06_ev": 4.73}], "states_in_hse06": [{"charge": "+1", "unpaired_electrons": 0, "lowest_of_the_charges_tried_at_fermi_levels": "below 4.01 eV", "formation_energy_in_hse06_ev": -1.5, "formation_energy_in_r2scan_ev": -0.65, "correction_included_in_hse06_ev": 0.24, "bonds_of_the_added_F": "Si at 1.68, Si at 1.94 Å", "unpaired_electrons_tried_in_either_method": [0], "starts": {"HSE06": 1, "r²SCAN": 7}, "largest_force_ev_per_angstrom": 0.008, "relaxed_positions_of_atoms_that_moved_over_0.15_angstrom": {"Al2": [9.96, 2.47, 4.56], "Al15": [8.3, 3.93, 2.69], "O31": [9.13, 2.33, 2.99], "O41": [6.93, 3.29, 1.8], "O43": [2.91, 7.34, 0.83], "O64": [0.64, 2.33, 4.35], "O74": [5.39, 7.0, 1.79], "O76": [10.29, 4.18, 4.65], "Si100": [1.58, 0.92, 4.54], "Si104": [10.0, 9.61, 5.04], "F112": [10.87, 0.09, 4.94]}}, {"charge": "0", "unpaired_electrons": 1, "carriers": "some trapped elsewhere in the film", "formation_energy_in_hse06_ev": 2.8, "formation_energy_in_r2scan_ev": 2.7, "bonds_of_the_added_F": "Si at 1.63, Al at 2.10 Å", "atoms_with_most_spin": [{"atom": "Si100", "spin": 0.63, "from_the_added_atom_angstrom": 2.8, "bonds": "O at 1.69, O at 1.77, O at 1.80, O at 1.82 Å"}], "other_minima": [{"uncorrected_energy_over_this_in_hse06_ev": 0.81, "unpaired_electrons": 1, "carriers": "on or beside the defect"}], "unpaired_electrons_tried_in_either_method": [1], "starts": {"HSE06": 4, "r²SCAN": 13}, "largest_force_ev_per_angstrom": 0.015, "relaxed_positions_of_atoms_that_moved_over_0.15_angstrom": {"O37": [8.67, 9.64, 4.08], "O39": [4.18, 9.74, 3.35], "O43": [3.0, 7.5, 0.8], "O44": [4.42, 2.78, 2.53], "O46": [2.07, 1.48, 8.9], "O48": [2.17, 0.95, 2.82], "O51": [6.28, 0.58, 2.93], "O59": [2.0, 1.27, 6.3], "O60": [1.77, 9.58, 1.79], "O64": [0.83, 2.39, 4.48], "O74": [5.43, 6.87, 1.78], "O76": [10.26, 4.09, 4.59], "O80": [3.57, 5.19, 1.85], "O82": [0.32, 7.52, 1.14], "Si100": [2.15, 1.22, 4.62], "Si104": [9.92, 9.69, 5.02], "F112": [10.54, 0.24, 4.67]}}, {"charge": "−1", "unpaired_electrons": 0, "carriers": "on or beside the defect", "lowest_of_the_charges_tried_at_fermi_levels": "above 4.01 eV", "formation_energy_in_hse06_ev": 6.52, "formation_energy_in_r2scan_ev": 5.67, "correction_included_in_hse06_ev": 0.27, "bonds_of_the_added_F": "Si at 1.67, Al at 2.04 Å", "shortest_new_or_shortened_unbridged_contacts_between_the_films_cations": ["Si103–Si104 at 2.32 Å"], "unpaired_electrons_tried_in_either_method": [0, 2], "starts": {"HSE06": 1, "r²SCAN": 23}, "largest_force_ev_per_angstrom": 0.037, "relaxed_positions_of_atoms_that_moved_over_0.15_angstrom": {"Al10": [9.72, 10.23, 8.44], "Al11": [2.41, 9.05, 6.17], "O37": [8.89, 10.12, 3.99], "O43": [2.93, 7.36, 0.87], "O46": [2.25, 1.56, 8.7], "O47": [9.83, 10.33, 6.72], "O50": [5.17, 6.85, 7.49], "O59": [1.78, 1.11, 6.12], "O62": [0.4, 10.8, 8.4], "O66": [10.8, 8.7, 4.94], "O74": [5.43, 7.0, 1.73], "O77": [3.67, 8.03, 5.61], "O83": [6.32, 8.27, 5.58], "O84": [7.36, 9.21, 7.92], "O87": [5.16, 5.93, 5.05], "Si98": [5.06, 7.35, 5.96], "Si103": [7.32, 9.35, 6.29], "Si104": [9.45, 9.46, 5.38], "F112": [10.94, 0.45, 4.43]}}], "notes_on_the_results": {"warnings": ["HSE06 often shares a hole between two O in silica, as at five of our six sites of Al there, where spin resonance finds it on one."]}}